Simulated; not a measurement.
{"formula": "Bi3ScS6", "space_group": "P2_1/m", "property": "relaxed structure and formation energy", "method": {"name": "r²SCAN+rVV10", "program": "dft", "known_error": "On compounds with a large volume per atom in our tests, it missed measured formation enthalpies by 0.06 eV per atom and volumes by 1.7% on average. Its competing phases and elements may have used any of our builds. Put on one zero, their energies agreed within 0.13 meV per atom in nine of ten, but about one magnetic run in fifty ended in another state."}, "notes": ["A learned potential took the relaxation's first steps, and DFT finished it. No distortion of lower symmetry was looked for, except any that an order of spins or orbitals brings, so the crystal may be unstable against one.", "The values with spin–orbit coupling rest on a further run, with no atom moved. All the others leave it out. In our tests on four compounds of Pb, formation energies lay 0.12 eV per atom below measured enthalpies on average without the coupling, and 0.03 below with it.", "The hull is built from a list of measured and predicted phases of these elements, in the same method. Most of those were relaxed by a learned potential and then loosely by DFT, which in a few left the potential's cell as it was.", "In our tests the cohesive energies of 22 transition metals missed by 0.4 eV per atom on average, and a compound carries its elements' errors in proportion.", "Without spin–orbit coupling, which lowers free atoms of Tl, Pb, Bi and Po, the cohesive energy is too high.", "A label such as Bi1 counts that element's sites, in the structure's order.", "Our list of phases has no other structure of this formula, so none was compared.", "Without spin–orbit coupling, the gap in r²SCAN+rVV10 of a compound of Pb, Bi or Po can be far wider than the real one, as it is in PbTe and Bi₂Te₃.", "With spin–orbit coupling a gap in r²SCAN+rVV10 is usually too narrow, so it needn't be nearer the real one than the gap without."], "values": {"formation_energy_eV_per_atom": -0.81, "energy_above_hull_meV_per_atom": 84, "cohesive_energy_eV_per_atom": 3.84, "band_gap_eV": 1.16, "gap_is_direct": false, "least_direct_gap_eV": 1.37, "density_g_per_cm3": 5.95, "volume_Å3_per_atom": 24.13, "magnetic_order": "none", "formation_energy_with_spin_orbit_eV_per_atom": -0.72, "band_gap_with_spin_orbit_eV": 0.75, "least_direct_gap_with_spin_orbit_eV": 0.94, "dimensions_of_bonding": 3, "is_polar": false, "nearest_neighbours_Å": {"Bi–S": 2.62, "Sc–S": 2.67}, "neighbours": {"Bi1 and Bi2": "6 S (3 at 2.62 to 2.66 and 3 at 3.02 to 3.07 Å)", "Bi3": "7 S at 2.62 to 3.29 Å", "Sc": "8 S at 2.67 to 2.92 Å", "S1": "4 Bi (1 at 2.66, 2 at 2.73 and 1 at 3.29 Å)", "S2": "4 Bi (2 at 2.64, 1 at 3.02 and 1 at 3.04 Å, the nearest two 94° apart)", "S3": "3 Sc (2 at 2.67 and 1 at 2.79 Å) and 2 Bi at 2.98 Å", "S4 and S6": "3 Bi (1 at 2.62 and 2 at 3.06 to 3.07 Å) and 2 Sc at 2.78 to 2.92 Å", "S5": "3 Bi (2 at 2.63 and 1 at 2.98 Å) and 1 Sc at 2.80 Å"}, "shortest_distances_of_other_pairs_Å": {"Bi–Bi": 3.86, "Sc–Sc": 3.86, "Bi–Sc": 3.9}, "lowest_mixture_of_other_formulas": [{"formula": "Bi2S3", "space_group": "Pnma", "share_of_atoms": 0.75, "formation_energy_eV_per_atom": -0.454, "structure_is_from": "the Materials Project"}, {"formula": "Sc2S3", "space_group": "Fddd", "share_of_atoms": 0.25, "formation_energy_eV_per_atom": -2.215, "structure_is_from": "the Materials Project"}], "energy_above_that_mixture_meV_per_atom": 84}, "structure": {"cell": {"a": 11.272, "b": 3.857, "c": 11.419, "beta": 103.52}, "sites": [["Bi", "2e", 0.088, 0.25, 0.1649], ["Bi", "2e", 0.3464, 0.25, 0.9143], ["Bi", "2e", 0.8039, 0.25, 0.5087], ["Sc", "2e", 0.4669, 0.25, 0.3221], ["S", "2e", 0.0372, 0.25, 0.3814], ["S", "2e", 0.0751, 0.25, 0.8961], ["S", "2e", 0.4037, 0.25, 0.5437], ["S", "2e", 0.5658, 0.25, 0.8749], ["S", "2e", 0.6855, 0.25, 0.2462], ["S", "2e", 0.7151, 0.25, 0.7014]], "relaxed_in": "r²SCAN+rVV10", "before_relaxation": {"source": "a calculated one from the Alexandria database", "space_group": "P2_1/m", "cell": {"a": 11.478, "b": 3.914, "c": 11.528, "beta": 104.86}, "sites": [["Bi", "2e", 0.083, 0.25, 0.1652], ["Bi", "2e", 0.3501, 0.25, 0.9107], ["Bi", "2e", 0.7994, 0.25, 0.5126], ["Sc", "2e", 0.465, 0.25, 0.3229], ["S", "2e", 0.0392, 0.25, 0.3838], ["S", "2e", 0.0791, 0.25, 0.9009], ["S", "2e", 0.4068, 0.25, 0.5413], ["S", "2e", 0.5703, 0.25, 0.8812], ["S", "2e", 0.6773, 0.25, 0.2514], ["S", "2e", 0.715, 0.25, 0.7071]]}}, "notes_on_the_results": {"notes": ["Through its 6 S, Bi1 shares edges with 6 Bi and 1 Sc, and corners with 4 Bi (Bi–S–Bi 97 to 141°) and 2 Sc. Through its 6 S, Bi2 shares edges with 4 Bi and 3 Sc, and corners with 5 Bi (Bi–S–Bi 97 to 131°) and 2 Sc. Through its 7 S, Bi3 shares a face with 1 Sc, edges with 6 Bi and 2 Sc, and corners with 3 Bi and 2 Sc. Through its 8 S, Sc shares faces with 1 Bi and 2 Sc, edges with 6 Bi and 2 Sc, and corners with 6 Bi.", "The strongest bonds, judged by their lengths, form a three-dimensional network, which would be layers without the Bi–S bonds of 3.04 Å or more.", "The formation energy is relative to rhombohedral Bi, hcp Sc (ferromagnetic in r²SCAN+rVV10, unlike the real metal; the moments lower that metal by about 40 meV per Sc atom) and orthorhombic S₈.", "No moments survive from a start with parallel spins.", "The band gap is indirect, from the zone-boundary point k = (0.5, 0, 0) to the zone-boundary point k = (0, 0, 0.5). The least direct gap lies at the zone-boundary point k = (0, 0, 0.5). Here k is in the reciprocal axes of the conventional cell."]}, "run_times": {"relaxation_and_ground_state": ["The learned potential PET-MAD, first guess at the structure, which DFT may not use (20 atoms): 9 s on 4 vCPUs (Intel Xeon).", "r²SCAN+rVV10 single point (20 atoms, 20 k-points, spin-polarised): 11 s on 16 vCPUs (AMD EPYC).", "r²SCAN+rVV10 single point (20 atoms, 16 k-points): 13 s on 4 vCPUs (AMD EPYC).", "r²SCAN+rVV10 relaxation, 2 runs (20 atoms): 15 s (90 k-points, 2 steps) and 19 s (20 k-points, 11 steps) on 16 vCPUs (AMD EPYC).", "r²SCAN+rVV10 single point with band energies, 2 runs (20 atoms, 20 k-points): 10 s (bands at 33 k-points) and 18 s (bands at 73 k-points) on 16 vCPUs (AMD EPYC).", "r²SCAN+rVV10+SOC single point with band energies, 2 runs (20 atoms, 16 k-points): 20 s (bands at 11 k-points) and 25 s (with a search for the band edges over many further k-points) on 16 vCPUs (AMD EPYC).", "Together these used 33 vCPU-minutes."]}}